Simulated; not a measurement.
{"formula": "HfMnPt2", "space_group": "P4/mmm", "property": "relaxed structure and formation energy", "method": {"name": "r²SCAN", "program": "our DFT code", "known_error": "On magnetic metals in our tests, it missed measured formation enthalpies by 0.08 eV per atom and volumes by 2% on average. Its competing phases and elements may have used any of our builds. Put on one zero, their energies agreed within 0.13 meV per atom in nine of ten, but about one magnetic run in fifty ended in another state."}, "notes": ["A learned potential took the relaxation's first steps, and DFT finished it. No distortion of lower symmetry was looked for, except any that an order of spins or orbitals brings, so the crystal may be unstable against one.", "The values with spin–orbit coupling rest on a further run, with no atom moved and the spins started along c. All the others leave it out. In our tests on six compounds, our DFT code and VASP differed by 0.01 eV per atom on average in the coupling's effect on the formation energy.", "The hull is built from a list of measured and predicted phases of these elements, in the same method. Most of those were relaxed by a learned potential and then loosely by DFT, which in a few left the potential's cell as it was.", "In our tests the cohesive energies of 22 transition metals missed by 0.4 eV per atom on average, and a compound carries its elements' errors in proportion.", "The states at the Fermi level are averaged over about 0.1 eV.", "The formation energy is relative to hcp Hf, antiferromagnetic δ-Mn (lower in r²SCAN than its usual form) and fcc Pt.", "Our list of phases has no other structure of this formula, so none was compared.", "r²SCAN can give a metal moments that are too large, or that the real one lacks, and can choose the wrong order."], "values": {"formation_energy_eV_per_atom": -0.923, "energy_above_hull_meV_per_atom": 67, "cohesive_energy_eV_per_atom": 6.16, "band_gap_eV": 0.0, "states_at_fermi_level_per_eV_per_atom": 0.44, "unenhanced_sommerfeld_coefficient_mJ_per_K2_per_mol_of_atoms": 1.03, "density_g_per_cm3": 15.61, "volume_Å3_per_atom": 16.58, "magnetic_order": "ferromagnetic", "kind_of_order_is_decided_in_this_method": true, "net_moment_μB_per_formula_unit": 4.2, "formation_energy_with_spin_orbit_eV_per_atom": -0.906, "band_gap_with_spin_orbit_eV": 0.0, "states_at_fermi_level_with_spin_orbit_per_eV_per_atom": 0.44, "dimensions_of_bonding": 3, "is_polar": false, "nearest_neighbours_Å": {"Mn–Pt": 2.78, "Hf–Pt": 2.82}, "neighbours": {"Hf": "8 Pt at 2.82 Å, 2 Mn at 2.87 Å and 4 Hf at 3.40 Å", "Mn": "8 Pt at 2.78 Å and 2 Hf at 2.87 Å", "Pt": "4 Mn at 2.78 Å, 2 Pt at 2.80 and 2.94 Å and 4 Hf at 2.82 Å"}, "shortest_distances_of_other_pairs_Å": {"Mn–Mn": 3.4}, "lowest_mixture_of_other_formulas": [{"formula": "HfPt", "space_group": "Cmcm", "share_of_atoms": 0.5, "formation_energy_eV_per_atom": -1.221, "structure_is_from": "the Materials Project"}, {"formula": "MnPt", "space_group": "P4/mmm", "share_of_atoms": 0.5, "formation_energy_eV_per_atom": -0.76, "structure_is_from": "the Materials Project"}], "energy_above_that_mixture_meV_per_atom": 67}, "structure": {"cell": {"a": 3.401, "c": 5.732}, "sites": [["Hf", "1a", 0, 0, 0], ["Mn", "1b", 0, 0, 0.5], ["Pt", "2h", 0.5, 0.5, 0.2561]], "relaxed_in": "r²SCAN", "before_relaxation": {"source": "a calculated one from the Alexandria database", "space_group": "P4/mmm", "cell": {"a": 3.429, "c": 5.67}, "sites": [["Hf", "1a", 0, 0, 0], ["Mn", "1b", 0, 0, 0.5], ["Pt", "2h", 0.5, 0.5, 0.2562]]}}, "run_times": {"relaxation_and_ground_state": ["The learned potential PET-OMat, first guess at the structure, which DFT may not use (4 atoms): 10 s on 4 vCPUs (AMD EPYC).", "Our DFT code, r²SCAN single point, 10 runs (spin-polarised): from 10 s (4 atoms, 128 k-points) to 58 s (16 atoms, 128 k-points, light settings) on 4 vCPUs (Intel Xeon), summing to 3.6 min.", "Our DFT code, r²SCAN single point, 2 runs (spin-polarised): 35 s (8 atoms, 1,568 k-points) and 85 s (16 atoms, 784 k-points) on 16 vCPUs (Intel Xeon).", "Our DFT code, r²SCAN relaxation (4 atoms, 576 k-points, spin-polarised, 5 steps): 39 s on 4 vCPUs (Intel Xeon).", "Our DFT code, r²SCAN relaxation, 5 runs (spin-polarised): from 20 s (4 atoms, 3,150 k-points, 5 steps) to 2.8 min (16 atoms, 784 k-points, 4 steps) on 16 vCPUs (Intel Xeon), summing to 4.4 min.", "Our DFT code, r²SCAN single point with band energies (4 atoms, 3,136 k-points, bands at 288 k-points, spin-polarised): 25 s on 16 vCPUs (Intel Xeon).", "Our DFT code, r²SCAN single point with density of states (4 atoms, 2,250 k-points, spin-polarised): 44 s on 4 vCPUs (Intel Xeon).", "Our DFT code, r²SCAN+SOC single point with density of states (4 atoms, 2,250 k-points): 26 s on 16 vCPUs (Intel Xeon).", "Together these used 2.3 vCPU-hours."]}}